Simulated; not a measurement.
{"formula": "Y3Ir8Zn", "space_group": "R3m", "property": "orbital make-up of the electronic states", "method": {"name": "r²SCAN, with Löwdin's projections of the states", "program": "our DFT code", "known_error": "In our tests on 61 crystals, our DFT code and VASP agreed within 0.05 eV on a centre and 1 point on a share nine times in ten, but another choice of orbitals often changes a share by 10 to 60% of itself, and typically moves a centre by 0.1 eV, or by 0.3 for an early metal's d and 0.7 for a metal's p."}, "notes": ["Our DFT code projects the states on free atoms' orbitals, made orthogonal by Löwdin's method, and our own script averages over energy, so counts and shares are approximate.", "A shell's centre is the mean energy of the middle 80% of its filled states, over all its element's atoms, and its marks are the means around their 10% and 90% points. Its count includes its share of the bonds, so a formally empty shell has one too.", "In our tests against measurement (in arXiv:1505.05245 and arXiv:2007.11150), r²SCAN put the d states of Zn and Cd 1.6 to 3.2 eV too high.", "Energies are from the Fermi level, and states are counted down to −12 eV, or −17 for Y 4d and Zn 3d. A shell may have gaps between its marks, so its centre is a mean and needn't be a level. Weight in a distant band can pull a mark far out, and the centre too.", "Densities of states are of both spins, and are converged to about 5%, except beside narrow peaks and in dips. Those at the Fermi level are averaged over about 0.1 eV, so beside a steep edge they take in its tail.", "The rest of the states lies in shells that aren't named, such as most elements' outer s, or in no orbital, as between the atoms. Most metals' empty p shells aren't projected on, so their neighbours' counts and shares take in part of that weight.", "The d shell of Y is wide enough to take in part of the neighbours' states, so its weight in the filled states and at the Fermi level can be too high.", "These states are calculated without spin–orbit coupling, which would split Ir 5d."], "values": {"filled_shells": {"Y 4d": {"electrons_per_atom": 2.2, "centre_eV": -3.01, "lower_mark_eV": -5.7, "upper_mark_eV": -0.8}, "Ir 5d": {"electrons_per_atom": 8.0, "centre_eV": -3.04, "lower_mark_eV": -5.5, "upper_mark_eV": -0.6}, "Zn 3d": {"electrons_per_atom": 10.0, "centre_eV": -7.53, "lower_mark_eV": -7.6, "upper_mark_eV": -7.3}}, "states_at_the_fermi_level_per_eV_per_atom": 0.9, "mean_states_per_eV_per_atom_in_ranges_from_the_fermi_level": {"−1.5 to 0 eV": 1.04, "−0.3 to 0 eV": 1.05, "0 to 0.3 eV": 0.67, "0 to 1.5 eV": 0.61}, "shares_at_the_fermi_level_percent": {"Ir 5d": 77, "Y 4d": 15, "the rest": 9}, "states_at_the_fermi_level_per_eV_per_atom_of_its_element": {"Y 4d": 0.53, "Ir 5d": 1.04, "Zn 3d": 0.006}}, "structure": {"cell": {"a": 5.294, "c": 25.846}, "sites": [["Y", "3a", 0, 0, 0], ["Y", "3a", 0, 0, 0.1287], ["Y", "3a", 0, 0, 0.5119], ["Ir", "3a", 0, 0, 0.3152], ["Ir", "3a", 0, 0, 0.8157], ["Ir", "9b", 0.1664, 0.8336, 0.3989], ["Ir", "9b", 0.1665, 0.8335, 0.9002], ["Zn", "3a", 0, 0, 0.6399]], "relaxed_in": "r²SCAN", "starting_structure": "a calculated one from the Alexandria database"}, "ground_state": {"method": "r²SCAN", "program": "our DFT code", "energy_above_hull_meV_per_atom": 69, "magnetic_order": "none"}, "notes_on_the_results": {"notes": ["Within 1.5 eV of the Fermi level the density of states, per eV and atom and averaged over about 0.1 eV, is highest (1.58) at −0.85 eV. Within 1.5 eV of the Fermi level it is lowest (0.30) at +1.40 eV."]}, "run_times": {"this_property": ["Our DFT code, r²SCAN single point with density of states (12 atoms, 8×8×8 k-mesh, 15×15×15 k-mesh for the density of states): 76 s on 16 vCPUs (AMD EPYC)."]}}